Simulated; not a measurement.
{"formula": "ScMgHfFe", "space_group": "P4mm", "property": "optical response and colour of a metal", "method": {"name": "r²SCAN", "program": "dft", "known_error": "In our tests on 21 metals, its reflectance near 633 nm missed the measured one by 4 percentage points in the median, but by 19 to 28 in copper, TiN and AuAl₂, and in an earlier test by 38 in VN."}, "notes": ["The spectrum is that of independent particles, without local fields or spin–orbit coupling. The free electrons' damping isn't calculated, but taken as 0.1 eV. The transitions between bands are smeared by 0.1 eV, and their lifetimes, which would smooth peaks and dips, are left out.", "A reflectance is a flat surface's at normal incidence, and the colour is that of its mirror reflection in daylight. They and ε are means over polarisations. The film is free-standing and has that mean ε, and the sunlight is AM1.5G. The sphere is far smaller than the wavelength, and a value for a range is a mean over photon energy.", "These are the figures of the magnetic order that is given, and can change much with that order. The plasma energy and colour can be far off if the moments are false.", "The lowest plasmon is taken as the first energy at which ε₁ rises through zero with an ε₂ under 2, or under 5 if that zero is sharp. The strongest peak of energy loss can lie far higher. Over 8 eV ε₁ often grazes zero, so the plasmon can be many eV wide, and another zero could have counted. Its energy hasn't been tested against measurement.", "The remaining notes are on the crystal's structure and ground state.", "r²SCAN puts the magnetic metals Cr, Fe and Co too low in energy beside many of their compounds, so one that has been made can seem unstable, most of all where that element is among its competing phases.", "r²SCAN can give a metal moments that are too large, or that the real one lacks, and can choose the wrong order."], "caution": "The crystal's structure or ground state is in some doubt; see the notes after the results.", "values": {"unscreened_plasma_energy_of_free_electrons_eV": 3.14, "least_unscreened_plasma_energy_over_polarisations_eV": 2.44, "polarisation_of_plasmon_and_onset": "across c", "lowest_plasmon_eV": 13.51, "interband_onset_eV": null, "reflectance_percent": {"450 nm": 51, "550 nm": 55, "633 nm": 54, "650 nm": 55}, "permittivity_at_633_nm": {"ε1": 0.41, "ε2": 20}, "interband_ε2": {"0.5 eV": 47, "0.75 eV": 61, "1 eV": 28, "1.25 eV": 20, "1.5 eV": 23, "2 eV": 20, "3 eV": 13, "5 eV": 7.3}, "colour_CIELAB": {"L*": 78, "a*": -1, "b*": 2, "C*": 3}, "sunlight_absorbed_by_an_opaque_piece_percent": 44, "daylight_through_a_10_nm_film_percent": 23, "width_of_hyperbolic_range_eV": 0.0, "absorption_of_a_small_sphere_in_water_um2_per_um3": {"400 to 700 nm": 16, "700 to 1350 nm": 5.6}, "mean_interband_ε2_from_800_to_2500_nm": 35}, "structure": {"cell": {"a": 3.229, "c": 7.484}, "sites": [["Sc", "1a", 0, 0, 0], ["Mg", "1b", 0.5, 0.5, 0.3039], ["Hf", "1a", 0, 0, 0.6014], ["Fe", "1b", 0.5, 0.5, 0.7823]], "relaxed_in": "r²SCAN", "starting_structure": "a calculated one from the Alexandria database"}, "ground_state": {"method": "r²SCAN", "program": "dft", "energy_above_hull_meV_per_atom": 87, "magnetic_order": "ferromagnetic", "kind_of_order_is_decided_in_this_method": false}, "notes_on_the_results": {"notes": ["The free electrons' plasma energy is 3.14 eV (3.4 across c and 2.4 along c). The plasmon is given for light polarised across c, where the crystal conducts best. That polarisation's ε₁ first rises through zero at 0.50 eV, but with an ε₂ of 52 that is too damped to count as a plasmon. The lowest zero that is sharp, or has little loss, is the plasmon at 13.51 eV.", "Up to 8 eV, the mean ε₂ of the transitions between bands has a local peak of 63 at 0.7 eV. For light polarised across c, the ε₂ of the transitions between bands is already over 1 at 0.3 eV, the lowest energy that is looked at, so no onset is given. A clear window, in which it stays under 1 just above the plasmon, is looked for only where the plasmon lies under 5 eV.", "At 633 nm, by axis, ε is −0.41 + 20i across c and 2.1 + 21i along c.", "The absorption of a small sphere of it in water has no strong, clear peak between 0.5 and 5 eV, but rises to 72 μm² per μm³ by 5 eV. The sphere's plasmon needs ε₁ near −3.5 and a small ε₂.", "From 0.3 eV, the lowest energy that is looked at, to 0.49 eV, ε₁ is negative for one polarisation and positive for another, and that is the widest of several such stretches. But to count as hyperbolic it has to be larger in size than ε₂ in both, and no such range is 0.05 eV wide. Within that stretch it comes nearest at 0.41 eV, where ε is −16 + 64i across c and 16 + 67i along c.", "The remaining notes are on the crystal's structure and ground state.", "The magnetic order is undecided, since the lowest states are too close to rank with confidence."]}, "run_times": {"this_property": ["r²SCAN single point with independent-particle optics (4 atoms, 2,700 k-points, 1,350-point k-mesh for the optics, 73 bands, k·p interpolation between the k-points, spin-polarised): 85 s on 4 vCPUs (AMD EPYC)."]}}